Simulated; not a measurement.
{"formula": "CuMoF6", "space_group": "P-1", "property": "magnetic ground state among collinear orders", "method": {"name": "r²SCAN+U (U = 2.7 eV on Mo)", "program": "dft", "known_error": "On oxides and halides with a U in our tests, it told rightly whether a magnet has a net moment or is an antiferromagnet in 158 of 184, missed measured ordered moments by 0.3 μB on average, and gave an order to 10 of 11 that really have none. Its competing phases and elements may have used any of our builds. Put on one zero, their energies agreed within 0.13 meV per atom in nine of ten, but about one magnetic run in fifty ended in another state."}, "notes": ["The moments are spins alone, and a site's is that within a sphere whose radius is about 0.4 of its atom's shortest bond. That holds only a third to three quarters of a 4d or 5d ion's spin.", "The gap in r²SCAN+U may be too narrow, but a U on Mo or W can also open a gap in a crystal that is really a metal.", "With a U, an order of the d orbitals can distort a crystal far more than it really does."], "caution": "Some of these results are doubtful; see the notes after them.", "structure": {"cell": {"a": 4.939, "b": 5.073, "c": 5.444, "alpha": 62.46, "beta": 88.77, "gamma": 61.74}, "sites": [["Cu", "1a", 0, 0, 0], ["Mo", "1f", 0.5, 0, 0.5], ["F", "2i", 0.1238, 0.1222, 0.2602], ["F", "2i", 0.2404, 0.1439, 0.7558], ["F", "2i", 0.4115, 0.4669, 0.2615]], "relaxed_in": "r²SCAN+U (U = 2.7 eV on Mo)", "starting_structure": "a calculated one from the Materials Project"}, "values": {"magnetic_order": "ferrimagnetic", "kind_of_order_is_decided_in_this_method": true, "net_moment_μB_per_formula_unit": 1.0, "magnetisation_T": 0.11, "site_moments_μB": {"Cu": -0.75, "Mo": 1.06}, "list_of_orders": [{"order": "the ground state's order (spins opposed in all of the Cu–Mo pairs at 3.64 Å, all at 3.71 Å, all at 3.86 Å and none of the Cu–Cu pairs at 5.07 Å)", "energy_meV_per_magnetic_atom": 0}, {"order": "spins opposed in all of the Cu–Mo pairs at 3.64 Å, all at 3.71 Å, none at 3.86 Å and all of the Cu–Cu pairs at 5.07 Å", "energy_meV_per_magnetic_atom": 2.3}, {"order": "spins opposed in all of the Cu–Mo pairs at 3.64 Å, none at 3.71 Å, all at 3.86 Å and all of the Cu–Cu pairs at 5.07 Å", "energy_meV_per_magnetic_atom": 17.2}]}, "ground_state": {"method": "r²SCAN+U", "program": "dft", "energy_above_hull_meV_per_atom": 0}, "notes_on_the_results": {"notes": ["By their coarse meshes of k-points, the list's energies can be several meV off.", "The crystal's relaxation began in space group R-3 with 8 atoms in the primitive cell, and didn't keep that symmetry.", "Spins are opposed in all of the Cu–Mo pairs at 3.64 Å and in all at 3.71 Å. The pairs that F bridges at over 140° are Cu–F–Mo at 3.71 Å (141°), all opposed.", "This is the lowest state found from 13 collinear starts. The list's distances and energies, per Cu or Mo atom, are from rougher runs with fewer k-points, on the structure relaxed from parallel spins. Some spins of a parallel start turned over by themselves, so there is no relaxed parallel state to compare with. The list leaves out further states, from +19.3 up.", "The electrons with a U may settle in several states, and this is the lowest that a search found in this cell. The orbitals with a U have less symmetry than the starting structure, and the atoms were free to follow."]}}